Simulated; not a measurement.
{"formula": "C8H12MnN10O2", "space_group": "Cc", "property": "surface energy and band edges", "of": {"face": "(1 0 0)", "terminations": ["H, with half a plane of H at 0.45 Å, C (out of MnC2H) at 0.82 Å, H at 1.10 Å, H at 1.71 Å, C at 2.01 Å, NH (out of N2H) at 2.42 Å and N at 2.60 Å beneath it as cut", "N (out of N2H), with N at 0.14 Å, NH at 0.94 Å, N at 1.16 Å, MnCH (out of MnC2H) at 1.63 Å, C at 1.81 Å, half a plane of H at 1.99 Å and ON at 2.59 Å beneath it as cut"]}, "method": {"name": "r²SCAN+rVV10 on a slab", "program": "dft"}, "notes": ["The cut isn't flat, but goes round some atoms.", "The slab's two sides differ, so its energy and stress are their means, and any pair of numbers is in the order of the terminations.", "The slab is bare and stoichiometric. A learned potential (PET-OMat) chose its cut.", "The remaining notes are on the crystal's structure and ground state.", "Without a U, the gap in r²SCAN+rVV10 of a compound with moments on an open d shell can be several times too narrow.", "r²SCAN+rVV10 can choose the wrong magnetic order, or give one to a crystal that really has none."], "caution": "Some of these results are doubtful; see the notes after them.", "values": {"mean_surface_energy_J_per_m2": null, "ionisation_energy_eV": null, "electron_affinity_eV": null}, "structure": {"cell": {"a": 9.279, "b": 18.164, "c": 8.326, "beta": 114.25}, "sites": [["Mn", "4a", 0.0005, 0.1328, -0.0015], ["C", "4a", 0.0081, 0.0165, 0.6979], ["C", "4a", 0.0159, 0.442, 0.8331], ["C", "4a", 0.1566, 0.445, 0.7819], ["C", "4a", 0.2856, 0.4909, 0.913], ["C", "4a", 0.2929, 0.2326, 0.2844], ["C", "4a", 0.3386, 0.1778, 0.7339], ["C", "4a", 0.3508, 0.2274, 0.5959], ["C", "4a", 0.4854, 0.1809, 0.907], ["O", "4a", 0.2927, 0.4416, 0.3954], ["O", "4a", 0.3971, 0.2919, 0.6287], ["N", "4a", 0.0619, 0.0521, 0.2105], ["N", "4a", 0.0894, 0.0549, 0.8453], ["N", "4a", 0.1823, 0.0551, 0.3712], ["N", "4a", 0.1993, 0.0074, 0.951], ["N", "4a", 0.2079, 0.2069, 0.1216], ["N", "4a", 0.2255, 0.2573, 0.0126], ["N", "4a", 0.304, 0.1967, 0.4339], ["N", "4a", 0.3169, 0.3093, 0.1052], ["N", "4a", 0.3625, 0.2959, 0.2783], ["N", "4a", 0.3881, 0.4532, 0.0541], ["H", "4a", 0.0112, 0.2624, 0.4527], ["H", "4a", 0.0882, 0.3426, 0.3934], ["H", "4a", 0.0489, 0.4152, 0.9609], ["H", "4a", 0.1212, 0.4707, 0.6529], ["H", "4a", 0.2001, 0.3895, 0.7762], ["H", "4a", 0.2368, 0.1974, 0.7566], ["H", "4a", 0.2639, 0.1424, 0.4184], ["H", "4a", 0.3127, 0.1215, 0.6842], ["H", "4a", 0.3659, 0.3974, 0.0622], ["H", "4a", 0.4186, 0.0884, 0.2344], ["H", "4a", 0.4644, 0.1495, 1.0069], ["H", "4a", 0.4721, 0.0028, 0.3394]], "relaxed_in": "r²SCAN+rVV10", "starting_structure": "a measured one from the Crystallography Open Database", "slab": {"atoms": 330, "thickness_A": 21.2, "surface_cell": {"a": 8.33, "b": 18.16, "gamma": 90.0}}}, "ground_state": {"method": "r²SCAN+rVV10", "program": "dft", "energy_above_hull_meV_per_atom": 203, "magnetic_order": "antiferromagnetic"}, "notes_on_the_results": {"notes": ["As cut, the slab has an electric field inside, from a polar cut or from charge that passes between its sides, and it wasn't relaxed. Another termination of this face needn't have one. Such a field tilts a slab's levels, and makes its energy depend on its thickness. So its figures are unreliable, and none is given as a value.", "The cut breaks 1.3 Mn–N (2.22 Å) bonds per nm², besides 1.3 H···N (1.73 Å) hydrogen bonds, for the two new faces together.", "The remaining notes are on the crystal's structure and ground state.", "Its volume ends 7% smaller than in the measured structure from which it began."], "on_the_method": {"known_error": "None applies, since it gives no value."}}, "run_times": {"this_property": ["The learned potential PET-OMat, first guess at the structure, which DFT may not use (66 atoms): 54 s on 4 vCPUs (AMD EPYC).", "The learned potential PET-OMat, screening and relaxations of candidate slabs, 9 runs: from 6 s (at most 96 atoms) to 17 min (at most 200 atoms, 12 faces) on 16 vCPUs, summing to 43 min.", "r²SCAN+rVV10 single point, 15 runs (spin-polarised): from 24 s (66 atoms, 24 k-points) to 5.4 min (330 atoms, 6 k-points, cell with vacuum) on 16 vCPUs, summing to 29 min.", "r²SCAN+rVV10 relaxation in a fixed cell, 4 runs (4 k-points, spin-polarised, cell with vacuum): from 3.5 min (132 atoms, 20 steps) to 6.2 min (198 atoms, 20 steps) on 16 vCPUs, summing to 19 min.", "r²SCAN+rVV10 single point with band energies, 3 runs (spin-polarised): from 24 s (66 atoms, 20 k-points, bands at 1 k-point) to 7.9 min (198 atoms, 9 k-points, bands at 17 k-points, cell with vacuum) on 16 vCPUs, summing to 13 min.", "HSE06 single point with band energies (66 atoms, 20 k-points, bands at 2 k-points, spin-polarised): 1.8 min on 32 vCPUs (Intel Xeon).", "HSE06 single point, 2 runs (132 atoms, 4 k-points, spin-polarised, cell with vacuum): 3.2 min each on 16 vCPUs (AMD EPYC).", "Together these used 30 vCPU-hours.", "These runs were for 6 cuts of its faces together."]}}